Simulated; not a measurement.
{"formula": "Ga2O3", "space_group": "C2/m", "property": "point defect", "of": {"defect": "Pt on Ga's site", "site": ["Ga", "4i", 0.3413, 0, 0.1855]}, "method": {"name": "DD-RSH-CAM supercell at one k-point, with the atoms relaxed from where r²SCAN left them after a search in PBEsol, and corrected for its size, with r²SCAN's changes of energy in a larger supercell of 160 atoms", "program": "VASP 6.6.1, with our DFT code for the band gap and the permittivities, and pydefect 0.10.1 for the correction", "known_error": "Only four levels of V to Ni in semiconductors were checked, which were 0.5 eV from measured ones on average and up to 1.2; those tests had no larger supercell, no relaxation in the hybrid and no 4d or 5d guest. This method failed a later check on impurities of many sorts, though it would have passed without the cases in Ge. It missed 6 of 24 measured levels, and we allowed at most a fifth. With each missed one put at a band edge, it was off by 19% of the gap on average, and a guess of mid-gap by 28%. That leaves out 82 more, which it hadn't settled or hadn't been run for. Of the 17 in hosts other than Ge it missed 3, and was off by 14%, against that guess's 25%."}, "notes": ["Where Pt has a partly filled d or f shell, its levels are less sure, since its starting structures and spins come from semilocal functionals, and a hybrid too can misplace such a shell.", "Each charge's spin was chosen at a k-point that splits degenerate levels, and in PBEsol unless another came close there, so a higher one may be the true one. Only the nearest neighbours are listed, so longer bonds may be left out. An element's sites are numbered in the order in which the structure lists them.", "Spin–orbit coupling is left out, though it is strong in the 5d shell of Pt, so any level or spin that involves that shell is less sure.", "The remaining notes are on the crystal's structure and ground state.", "The gap in r²SCAN is typically 20 to 30% too narrow, by our tests."], "caution": "Some of these results are doubtful; see the notes after them.", "values": {"host_band_gap_eV": 5.73, "stable_charges": [2, 1, 0, -1], "further_charges_may_be_stable": true, "transition_levels": [{"charges": "+2/+1", "above_valence_band_eV": 1.0, "below_conduction_band_eV": 4.73}, {"charges": "+1/0", "above_valence_band_eV": 4.28, "below_conduction_band_eV": 1.45}, {"charges": "0/-1", "above_valence_band_eV": 5.06, "below_conduction_band_eV": 0.67}], "capture_of_a_carrier": {"charge_before": 0, "captures": "hole", "zero_phonon_line_eV": 4.28, "relaxation_energy_eV": 1.66, "mean_phonon_energy_meV": 59, "huang_rhys_factor": 28.0, "classical_barrier_to_nonradiative_capture_eV": 1.03, "emission_peak_if_radiative_eV": 2.62, "emission_width_at_300_K_eV": 0.82}}, "structure": {"cell": {"a": 12.255, "b": 3.039, "c": 5.808, "beta": 103.81}, "sites": [["Ga", "4i", 0.0905, 0, 0.2948], ["Ga", "4i", 0.3413, 0, 0.1855], ["O", "4i", 0.1642, 0, 0.6092], ["O", "4i", 0.1733, 0, 0.0635], ["O", "4i", 0.4963, 0, 0.7562]], "relaxed_in": "r²SCAN", "starting_structure": "a measured one from the Crystallography Open Database"}, "ground_state": {"method": "r²SCAN", "program": "our DFT code", "energy_above_hull_meV_per_atom": 0, "magnetic_order": "none"}, "notes_on_the_results": {"notes": ["Charges from +3 to −1 were calculated, in a supercell of 80 atoms whose images lie 9.5 Å apart. There, at one mean-value k-point, away from Γ, VASP relaxed 62 defect structures with PBEsol, and then, with r²SCAN, the best at each charge that the defect held. A relaxation stops, often at its first step in the second functional, once it is predicted to gain under 4 meV more in the first or 8 meV in the second, and that gain is counted. One that runs out of steps may have up to 50 meV left. The size correction (after Kumagai and Oba) uses a static permittivity of 10.0 to 12.4 by axis. Each of two sites of Ga had its own search through the charges. The numbers here are for the site Ga2, on which the defect costs least in r²SCAN, to within 0.05 eV, at a charge of 0.", "VASP then relaxed the perfect cell and six of the defect's structures in DD-RSH-CAM, on the same lattice. The perfect cell's atoms moved by up to 0.05 Å, which gained 0.13 eV, and the defect's structures were given the same moves beforehand. The valence-band top is the perfect cell's highest level, moved by r²SCAN's step from its k-point to the true top. The gap of 5.73 eV is DD-RSH-CAM's by our DFT code on r²SCAN's structure, plus the 0.06 eV by which relaxing widened it at the cell's k-point. DD-RSH-CAM's share of exact exchange falls from 100% at short range to 26% at long range, which is the inverse of the crystal's electronic permittivity, and is half way between at 0.3 Å.", "With r²SCAN, VASP also relaxed the states that are stable or nearly so in a larger supercell, of 160 atoms whose images lie 12.2 Å apart, and corrected them likewise. That changed their energies by −0.05 eV at +2, −0.01 eV at +1 and −0.02 eV at 0. DD-RSH-CAM wasn't run in that cell, and its energies at those charges are given the same changes.", "As the Fermi level rises through the gap, the defect's charge goes from +2 to +1, then 0, then −1. (+2/+1) lies 1.00 eV above the valence-band top and 4.73 eV below the conduction-band bottom. (+1/0) lies 4.28 eV above the valence-band top and 1.45 eV below the conduction-band bottom. (0/−1) lies 5.06 eV above the valence-band top and 0.67 eV below the conduction-band bottom.", "Counting from the valence-band top, the study from r²SCAN's energies, in HSE06's gap of 4.2 eV, has (+2/+1) at 0.54 eV; (+1/0) at 2.93 eV. That puts (+2/+1) 3.64 eV and (+1/0) 1.25 eV below HSE06's conduction-band bottom. That study's energy at a charge of 0 isn't plain r²SCAN's, whose self-interaction tends to spread a carrier. The trapped electron's energy is taken from its orbital, as calculated in the same structure without that carrier. Not all of that study's levels are settled.", "At a charge of +1, it has 6 O at 1.98 to 2.02 Å, where Ga had 6 O at 1.94 to 2.08 Å. At a charge of 0, with one unpaired electron and 66% of the atoms' spin on one Pt, it has 6 O at 2.00 to 2.29 Å, where Ga had 6 O at 1.94 to 2.08 Å. At a charge of +2, with one unpaired electron and 76% of the atoms' spin on one O, it has 6 O at 1.95 to 2.01 Å, where Ga had 6 O at 1.94 to 2.08 Å. At a charge of −1, it has 4 O at 2.01 to 2.06 Å, where Ga had 6 O at 1.94 to 2.08 Å (of which 2 O are now 2.60 to 2.65 Å away), and one O atom has moved 0.8 Å away from the defect's site.", "The defect's own relaxation in DD-RSH-CAM gained 0.31 eV at +3, 0.33 eV at +2, 0.07 eV at +1, 0.05 eV at 0 and 0.17 eV at −1. With self-interaction taken out, the study in r²SCAN traps an electron 1.25 eV from the conduction-band bottom, at a charge of 0. Methods can differ by half an eV or more on such a carrier, even on one structure.", "At a charge of 0 the defect can capture a hole from the valence-band top, which frees 4.28 eV. The atoms then move, by 2.1 amu^½ Å in mass-weighted distance, and give 1.66 eV to phonons, so the emission peaks at 2.62 eV. Of that relaxation, 0.35 eV is the correction for the cell's size, mostly for the ions' polarisation beyond it. The motion and its forces are only those within the cell. By the forces that set off that motion, the phonons' mean energy is 59 meV, and so the Huang–Rhys factor is 28. That makes the band 0.74 eV wide at half its height in the cold, and 0.82 eV at 300 K. The two states' parabolas cross 1.0 eV up, which is the classical barrier to capture without light. Any error in DD-RSH-CAM's gap passes into these energies. Stiff modes rule the phonons' mean energy, so the Huang–Rhys factor is a lower bound. This isn't the light of a transition within Pt's own d or f shells, which wasn't calculated. This hybrid's light wasn't checked against measurement.", "The levels on the other site are only for information, and are from r²SCAN's energies in the first supercell, counted from HSE06's valence-band top. On Ga1 it costs 2.43 eV more in mid-gap, and has (+3/+2) at 0.35 eV; (+2/+1) at 1.12 eV; (+1/0) at 2.46 eV; (0/−1) at 3.61 eV.", "No starting structure put a second electron into the first one's distortion, so a state with two may lie lower than any here, which would deepen its level or add one.", "In the study in r²SCAN, the last hole at a charge of +2 is bound hardly more deeply, if at all, than one that traps itself in the perfect crystal, which gains 0.67 eV with its self-interaction avoided. So it may belong or pass to the host, and that charge may not be stable. In our tests on nine oxides of Zn, Cd or main-group metals, DD-RSH-CAM's gap was always wider than the measured one, by 0.7 eV on average. So this gap may be too wide, and levels may lie nearer one edge or both than is given.", "The functionals r²SCAN, HSE06 and DD-RSH-CAM agree that this defect can turn positive (a donor level), but not on whether it can also turn negative (an acceptor level): in r²SCAN it is stable at a charge of +2, +1 and 0; in HSE06 and DD-RSH-CAM at +2, +1, 0 and −1. A level counts here however deep it is, and needn't dope the crystal. Further charges may be stable in each. Of the levels that can be compared, (+2/+1) differs most: r²SCAN, HSE06 and DD-RSH-CAM put it 13%, 1% and 17% of the way up their gaps, and differ by 16% of the gap. Levels that aren't settled in r²SCAN are left out of this comparison, and the functionals may differ more on those. These results aren't independent: each hybrid starts from r²SCAN's structures and spins and tries no other charge, and r²SCAN takes HSE06's band edges.", "Across a series of dopants on Ga's site in this crystal, r²SCAN and HSE06 agree on the trend of the levels that both give as values. Among 8 dopants, 25 pairs of those levels have the same charges and lie at least 5% of the gap apart in some functional, and both put 25 of these pairs in the same order. That leaves out any level that one of them doesn't settle, on which they may agree less. On whether a dopant can turn positive, negative, both or neither anywhere in the gap, they agree for 9 of the 10 whose stable charges both give. DD-RSH-CAM has too few of those levels to be compared."]}, "run_times": {"this_property": ["Our DFT code, r²SCAN DFPT permittivity and Born charges with their ground state (10 atoms, 96 k-points, further k-points of its own for the field's response): 20 s on 4 vCPUs (AMD EPYC 9R45).", "Our DFT code, RPA@r²SCAN dielectric matrix at one q-point with its ground state (10 atoms, 6 k-points, 943 empty bands, 150 eV screening cutoff): 6 s on 16 vCPUs (AMD EPYC).", "Our DFT code, DD-RSH-CAM single point (10 atoms, 72 k-points): 25 s on 16 vCPUs (AMD EPYC).", "Our DFT code, DD-RSH-CAM's screened stand-in single point with band energies (10 atoms, 72 k-points, bands at 5 k-points): 52 s on 16 vCPUs (AMD EPYC).", "Our DFT code, r²SCAN single point (10 atoms, 96 k-points): 14 s on 4 vCPUs (Intel Xeon).", "Our DFT code, HSE06 single point with band energies (10 atoms, 72 k-points, bands at 5 k-points): 32 s on 16 vCPUs (Intel Xeon).", "Our DFT code, r²SCAN single point with band energies (10 atoms, 200 k-points, bands at 4 k-points): 5 s on 4 vCPUs (Intel Xeon).", "Our DFT code, r²SCAN DFPT Γ-point phonons, permittivity and Born charges with their ground state (10 atoms, 96 k-points, further k-points of its own for the field's response): 20 s on 16 vCPUs (Intel Xeon).", "pydefect, finite-size charge corrections, 83 runs: 2 to 4 s each on 4 vCPUs, summing to 3.6 min.", "Its runs, timed or not, include those on the perfect crystal, and the semilocal search for the defect's structures."]}}